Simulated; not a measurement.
{"formula": "CaP", "space_group": "P-62m", "property": "point defect", "of": {"defect": "Si on P's site", "site": ["P", "2e", 0, 0, 0.3042]}, "method": {"name": "r²SCAN supercell at one k-point, searched from several starting structures in PBEsol, corrected for its size, and set against HSE06's band edges", "program": "VASP 6.6.1, with our DFT code for the band edges and the permittivity, and pydefect 0.10.1 for the correction", "known_error": "Twenty-four acceptors' levels were 0.26 eV from measured ones on average, and mostly too deep; formation energies were 0.5 eV off for Schottky and Frenkel pairs, nearly all in halides, and a like calculation of neutral oxygen vacancies was 0.8 eV off."}, "caution": "Some of these results are doubtful; see the notes after them.", "values": {"host_band_gap_eV": 1.0, "stable_charges": [1, 0, -1], "transition_levels": [{"charges": "+1/0", "above_valence_band_eV": 0.17, "below_conduction_band_eV": 0.83}, {"charges": "0/-1", "above_valence_band_eV": 0.58, "below_conduction_band_eV": 0.43}], "formation_energy_with_fermi_level_at_valence_band_top_eV": {"+2": 2.51, "+1": 1.97, "0": 2.15, "-1": 2.73}, "formation_energy_with_fermi_level_in_mid_gap_eV": 2.15, "growth_for_these_energies": {"favours_the_defect": "most", "chemical_potentials_from_elements_at_0_K_eV": {"Si": -0.79, "P": -0.87}, "in_equilibrium_with": ["solid Ca₅P₄ (structure by analogy)", "solid Ca₄SiP₄ from the Materials Project"]}, "unpaired_electrons": {"+1": 2, "0": 1, "-1": 0}, "capture_of_a_carrier": {"charge_before": -1, "captures": "hole", "zero_phonon_line_eV": 0.58, "relaxation_energy_eV": 0.22, "mean_phonon_energy_meV": 35, "huang_rhys_factor": 6.4, "classical_barrier_to_nonradiative_capture_eV": 0.14, "emission_peak_if_radiative_eV": 0.36, "emission_width_at_300_K_eV": 0.27}}, "structure": {"cell": {"a": 7.638, "c": 5.724}, "sites": [["Ca", "3f", 0.3083, 0, 0], ["Ca", "3g", 0.6428, 0, 0.5], ["P", "2e", 0, 0, 0.3042], ["P", "4h", "1/3", "2/3", 0.2007]], "relaxed_in": "r²SCAN", "starting_structure": "a calculated one from the Materials Project"}, "ground_state": {"method": "r²SCAN", "program": "our DFT code", "energy_above_hull_meV_per_atom": 0, "magnetic_order": "none"}, "notes_on_the_results": {"notes": ["Charges from +3 to −1 were calculated, in a supercell of 48 atoms whose images lie 9.5 Å apart. There, at one mean-value k-point, away from Γ, VASP relaxed 15 defect structures with PBEsol, and then, with r²SCAN, the best at each charge that the defect held. A relaxation stops, often at its first step in the second functional, once it is predicted to gain under 4 meV more in the first or 8 meV in the second, and that gain is counted. One that runs out of steps may have up to 50 meV left. The size correction (after Kumagai and Oba) uses a static permittivity of 10.0 to 15.3 by axis. Of two sites it is on the one that is lowest at a charge of −1, by 0.00 eV in PBEsol. Its other charges were started only there, and on another site its levels may differ.", "Aligned by the mean electrostatic potential, HSE06's valence-band top lies 0.22 eV below r²SCAN's, and its conduction-band bottom 0.18 eV above r²SCAN's, whose gap is 0.61 eV with the supercell's settings. Unless it is said below, a deep level stays put while those edges move, so its depth changes by that edge's shift.", "At a charge of −1, it has 1 P at 2.28 Å, where P had 1 P at 2.24 Å. At a charge of 0, with one unpaired electron and 46% of the atoms' spin on one Si and one P, it has 1 P at 2.23 Å, where P had 1 P at 2.24 Å. At a charge of +1, with two unpaired electrons and 46% of the atoms' spin on one Si and one P, it has 1 P at 2.17 Å, where P had 1 P at 2.24 Å.", "At a charge of −1 the defect can capture a hole from the valence-band top, which frees 0.58 eV. The atoms then move, by 1.1 amu^½ Å in mass-weighted distance, and give 0.22 eV to phonons, so the emission peaks at 0.36 eV. Of that relaxation, 0.09 eV is the correction for the cell's size, mostly for the ions' polarisation beyond it. The motion and its forces are only those within the cell. By the forces that set off that motion, the phonons' mean energy is 35 meV, and so the Huang–Rhys factor is 6.4. That makes the band 0.21 eV wide at half its height in the cold, and 0.27 eV at 300 K. The two states' parabolas cross 0.14 eV up, which is the classical barrier to capture without light. Any error in HSE06's gap passes into these energies. Stiff modes rule the phonons' mean energy, so the Huang–Rhys factor is a lower bound. In our tests in GaN, this method's emission peaks were 0.15 to 0.9 eV too low.", "These numbers aren't settled, and are only for information. With the Fermi level at the valence-band top, the formation energy came out at 3.15 eV at a charge of +3.", "At a charge of +2, where it isn't stable, the last carriers may be the band's own, which only so small a cell holds near the defect. The level (+1/0) lies inside r²SCAN's own valence band, and would leave the gap if it moved with that edge to HSE06's. Each charge's spin was chosen at a k-point that splits degenerate levels, and in PBEsol unless another came close there, so a higher one may be the true one. Only the nearest neighbours are listed, so longer bonds may be left out.", "The remaining notes are on the crystal's structure and ground state.", "At its size, the gap in r²SCAN is typically 20 to 40% too narrow, by our tests, and can be under half the real one."]}, "run_times": {"this_property": ["Our DFT code, r²SCAN single point (12 atoms, 36 k-points): 12 s on 4 vCPUs (Intel Xeon).", "Our DFT code, HSE06 single point with band energies (12 atoms, 80 k-points, bands at 2 k-points): 78 s on 16 vCPUs (Intel Xeon).", "Our DFT code, r²SCAN single point with band energies (12 atoms, 80 k-points, bands at 4 k-points): 11 s on 4 vCPUs (Intel Xeon).", "Our DFT code, r²SCAN DFPT Γ-point phonons, permittivity and Born charges with their ground state (12 atoms, 96 k-points, 288-point k-mesh for the density and further k-points of its own for the field's response): 81 s on 16 vCPUs (AMD EPYC).", "pydefect, finite-size charge corrections, 36 runs: 2 to 5 s each on 4 vCPUs (AMD EPYC), summing to 1.9 min.", "Its runs, timed or not, include those on the perfect crystal, and any on an element, but not those behind its hull of competing phases."]}}